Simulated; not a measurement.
{"formula": "KTlAl2Br8", "space_group": "R-3", "property": "relaxed structure and formation energy", "method": {"name": "r²SCAN+rVV10", "program": "our DFT code"}, "notes": ["A learned potential took the relaxation's first steps, and DFT finished it. No distortion of lower symmetry was looked for, except any that an order of spins or orbitals brings, so the crystal may be unstable against one.", "The values with spin–orbit coupling rest on a further run, with no atom moved. All the others leave it out. In our tests on six compounds, our DFT code and VASP differed by 0.01 eV per atom on average in the coupling's effect on the formation energy.", "The hull is built from a list of measured and predicted phases of these elements, in the same method. Most of those were relaxed by a learned potential and then loosely by DFT, which in a few left the potential's cell as it was.", "Without spin–orbit coupling, which lowers free atoms of Tl, Pb, Bi and Po, the cohesive energy is too high.", "A label such as Br1 counts that element's sites, in the structure's order.", "The formation energy is relative to bcc K, hcp Tl, fcc Al and solid Br₂.", "Our list of phases has no other structure of this formula, so none was compared.", "Without spin–orbit coupling, the gap in r²SCAN+rVV10 of a halide of Tl or Pb is typically about 10% too narrow.", "With spin–orbit coupling a gap in r²SCAN+rVV10 is usually too narrow, so it needn't be nearer the real one than the gap without."], "values": {"formation_energy_eV_per_atom": -1.375, "energy_above_hull_meV_per_atom": 16, "cohesive_energy_eV_per_atom": 3.26, "band_gap_eV": 4.92, "gap_is_direct": false, "least_direct_gap_eV": 4.95, "density_g_per_cm3": 3.91, "volume_Å3_per_atom": 33.15, "magnetic_order": "none", "formation_energy_with_spin_orbit_eV_per_atom": -1.355, "band_gap_with_spin_orbit_eV": 4.21, "least_direct_gap_with_spin_orbit_eV": 4.26, "dimensions_of_bonding": 3, "is_polar": false, "nearest_neighbours_Å": {"Al–Br": 2.29, "K–Br": 3.3, "Tl–Br": 3.58}, "neighbours": {"K": "6 Br at 3.30 Å [KBr₆ octahedron]", "Tl": "12 Br (6 at 3.58 and 6 at 4.02 Å)", "Al": "4 Br (1 at 2.29 and 3 at 2.31 Å) [AlBr₄ tetrahedron]", "Br1": "1 Al at 2.29 Å and 3 Tl at 4.02 Å", "Br2": "1 Al at 2.31 Å, 1 K at 3.30 Å and 1 Tl at 3.58 Å"}, "lowest_mixture_of_other_formulas": [{"formula": "KAlBr4", "space_group": "Pnna", "share_of_atoms": 0.5, "formation_energy_eV_per_atom": -1.573, "structure_is_by_analogy": true}, {"formula": "TlAlBr4", "space_group": "P2/c", "share_of_atoms": 0.5, "formation_energy_eV_per_atom": -1.209, "structure_is_from": "the Materials Project"}], "energy_above_that_mixture_meV_per_atom": 16}, "structure": {"cell": {"a": 6.962, "c": 28.433}, "sites": [["K", "3a", 0, 0, 0], ["Tl", "3b", 0, 0, 0.5], ["Al", "6c", 0, 0, 0.241], ["Br", "6c", 0, 0, 0.1604], ["Br", "18f", -0.0061, 0.3898, 0.9349]], "relaxed_in": "r²SCAN+rVV10", "before_relaxation": {"source": "a calculated one from the Alexandria database", "space_group": "R-3", "cell": {"a": 7.19, "c": 29.823}, "sites": [["K", "3a", 0, 0, 0], ["Tl", "3b", 0, 0, 0.5], ["Al", "6c", 0, 0, 0.2414], ["Br", "6c", 0, 0, 0.1639], ["Br", "18f", 0.001, 0.3952, 0.9339]]}}, "notes_on_the_results": {"notes": ["Through its 12 Br, Tl shares edges with 6 Tl and 6 Al. Through its 4 Br, Al shares edges with 3 Tl. That count leaves out K.", "No moments survive from a start with parallel spins.", "The band gap is indirect, from the zone-boundary point k = (0, 0.5, 1) to a point near k = (0.06, 0.27, 0.23). At their nearest, the two edges' k-points lie 0.27 Å⁻¹ apart. The least direct gap lies at a point near k = (0.28, 0.03, 0.01). Here k is in the reciprocal axes of the conventional cell."], "on_the_method": {"known_error": "On compounds with a large volume per atom in our tests, it missed measured formation enthalpies by 0.06 eV per atom and volumes by 1.7% on average. Its competing phases and elements may have used any of our builds. Put on one zero, their energies agreed within 0.13 meV per atom in nine of ten, but about one magnetic run in fifty ended in another state."}}, "run_times": {"relaxation_and_ground_state": ["The learned potential PET-MAD, first guess at the structure, which DFT may not use (12 atoms): 14 s on 4 vCPUs (AMD EPYC).", "Our DFT code, r²SCAN+rVV10 single point, 2 runs (12 atoms, 25 k-points): 10 s and 13 s (spin-polarised) on 4 vCPUs (Intel Xeon).", "Our DFT code, r²SCAN+rVV10 relaxation, 2 runs (12 atoms): 9 s (108 k-points, 2 steps) and 12 s (25 k-points, 7 steps) on 16 vCPUs (Intel Xeon).", "Our DFT code, r²SCAN+rVV10 single point with band energies, 3 runs (12 atoms, 25 k-points): from 7 s (bands at 30 k-points) to 8 s (bands at 41 k-points) on 16 vCPUs (Intel Xeon), summing to 23 s.", "Our DFT code, r²SCAN+rVV10+SOC single point with band energies, 2 runs (12 atoms, 25 k-points): 7 s (bands at 11 k-points) and 14 s (with a search for the band edges over many further k-points) on 16 vCPUs (Intel Xeon).", "Together these used 20 vCPU-minutes."]}}